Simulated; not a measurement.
{"formula": "Al4C3", "space_group": "R-3m", "property": "Seebeck coefficient against doping and temperature", "of": {"carriers": "electrons"}, "method": {"name": "Boltzmann equation at a constant relaxation time, on HSE06's bands with spin–orbit coupling, as our own script fitted them to its levels and r²SCAN's", "program": "The DFT code and BoltzTraP2 26.3.1", "known_error": "In our only tests with gaps over 1 eV in r²SCAN, on three oxides and TiCoSb, whose gaps reach 2.2 eV, it fell short of all 14 measured coefficients, typically by a third. Our checks add no k-points between the lines that a note describes, so a value can occasionally be off by several times what they show, above all where many bands cross near an edge, as in a supercell."}, "notes": ["Each mass is that of one parabolic band with as many electrons and the same conductivity or Seebeck coefficient.", "The values without an axis are for grains of all orientations side by side.", "While one sign of carrier conducts, the coefficient depends on how the relaxation time changes with energy, and not on its length. The second set of values has scattering in proportion to the density of states, which in doped crystals missed measurements by more, nearly always falling short, and sometimes had the wrong sign.", "The highest power factor is sought among the dopings of 10¹⁷ to 10²¹ per cm³ that give the coefficient the carriers' own sign, and leave the Fermi level within 0.5 eV of the gap.", "Doping only moves the Fermi level in the static crystal's bands, which is crude at 10²¹ per cm³. Phonon drag and polarons are left out, and whether the crystal can be so doped or so heated isn't calculated.", "The remaining notes are on the crystal's structure and ground state.", "The gap in r²SCAN is typically 20 to 30% too narrow, by our tests."], "structure": {"cell": {"a": 3.337, "c": 24.948}, "sites": [["Al", "6c", 0, 0, 0.1301], ["Al", "6c", 0, 0, 0.2935], ["C", "3a", 0, 0, 0], ["C", "6c", 0, 0, 0.2168]], "relaxed_in": "r²SCAN", "starting_structure": "a measured one from the Crystallography Open Database"}, "values": {"net_doping_per_cm3": [1e+18, 1e+19, 1e+20, 1e+21], "seebeck_coefficient_microvolt_per_K": {"300 K": [-496, -303, -145, -35], "600 K": [-612, -415, -228, -68], "900 K": [-665, -467, -273, -94]}, "seebeck_coefficient_with_scattering_by_density_of_states_microvolt_per_K": {"300 K": [-426, -232, -72, -32], "600 K": [-536, -340, -164, -59], "900 K": [-607, -410, -224, -81]}, "seebeck_coefficient_by_axis_microvolt_per_K": {"a": {"300 K": [-502, -309, -151, -36], "600 K": [-618, -421, -233, -68], "900 K": [-670, -472, -277, -95]}, "c": {"300 K": [-457, -262, -87, -14], "600 K": [-541, -343, -154, -31], "900 K": [-592, -394, -201, -54]}}, "conductivity_over_relaxation_time_1e18_per_ohm_m_s": {"300 K": [0.077, 0.76, 7.3, 62], "600 K": [0.071, 0.7, 6.9, 61], "900 K": [0.067, 0.67, 6.6, 60]}, "conductivity_over_relaxation_time_by_axis_1e18_per_ohm_m_s": {"a": {"300 K": [0.1, 1.0, 9.9, 91], "600 K": [0.098, 0.97, 9.7, 90], "900 K": [0.094, 0.94, 9.4, 87]}, "c": {"300 K": [0.029, 0.28, 2.0, 4.6], "600 K": [0.017, 0.16, 1.3, 4.5], "900 K": [0.011, 0.11, 0.96, 4.4]}}, "fermi_level_above_the_conduction_band_bottom_eV": {"300 K": [-0.08, -0.02, 0.07, 0.27], "600 K": [-0.23, -0.1, 0.03, 0.27], "900 K": [-0.4, -0.22, -0.03, 0.26]}, "conductivity_mass_in_electron_masses": {"300 K": [0.37, 0.37, 0.39, 0.45], "600 K": [0.4, 0.4, 0.41, 0.46], "900 K": [0.42, 0.42, 0.43, 0.47]}, "seebeck_mass_in_electron_masses": {"300 K": [1.0, 1.0, 1.3, 1.2], "600 K": [1.3, 1.3, 1.3, 1.2], "900 K": [1.3, 1.3, 1.3, 1.1]}, "highest_power_factor_over_relaxation_time_1e10_W_per_m_K2_s": {"300 K": 18, "600 K": 44, "900 K": 67}, "doping_at_that_power_factor_per_cm3": {"300 K": 2e+20, "600 K": 3e+20, "900 K": 4e+20}, "seebeck_coefficient_at_that_power_factor_microvolt_per_K": {"300 K": -103, "600 K": -147, "900 K": -162}, "gap_of_these_bands_eV": 2.15}, "ground_state": {"method": "r²SCAN", "program": "dft", "energy_above_hull_meV_per_atom": 0, "magnetic_order": "none"}, "notes_on_the_results": {"notes": ["The bands are r²SCAN's, corrected by a fit to HSE06's own levels at 62 k-points. Near the edges the fit misses a point that is left out of it by about 1 meV, on average.", "The bands have a gap of 2.15 eV, against a gap of 1.70 eV in r²SCAN with spin–orbit coupling.", "Within 0.3 eV of their bottom, the conduction bands have minima at the zone-boundary point k = (0.5, 0, 0.5) (3 valleys). Here k is in the reciprocal axes of the conventional cell. Valleys with a barrier of under 15 meV between them count as one. Where two bands cross, the interpolation can make the crossing look like a valley.", "The sums count the calculated bands' states within 1.2 eV of the band edges, with BoltzTraP2's limit on the Fermi function's argument (fd._FD_XMAX) set to 60. For the second set, our script finds the mean squared velocity at each energy in bins of 0.005 meV, on up to eight randomly shifted k-meshes.", "BoltzTraP2 interpolated the bands from 1,320 k-points that symmetry leaves distinct, and misses further points near the edges by about 1 meV. The crystal's lattice planes lie up to 8.3 Å apart, so each k-point near a band edge was put on a line of 16 across the zone, at right angles to those planes. As a check, the sums were repeated with lines of half as many, and with a Fourier series that is smoother from one line to the next, each time with other random shifts. That changes the given tables of Seebeck coefficients and conductivities by 1% or less, with a coefficient's size taken as at least 86 μV/K and at most 500."]}, "run_times": {"this_property": ["r²SCAN+SOC single point with band energies, 7 runs (7 atoms, 121 k-points): from 6 s (bands at 66 k-points) to 91 s (bands at 227 k-points) on 16 vCPUs, summing to 5.9 min.", "r²SCAN+SOC single point with band energies (7 atoms, 121 k-points, bands at 14 k-points): 12 s on 4 vCPUs (Intel Xeon).", "Gaussian-process model of a hybrid's correction to the bands, 3 runs: 1 to 2 s each on 4 vCPUs (AMD EPYC), summing to 4 s.", "HSE06+SOC single point with band energies, 2 runs (7 atoms, 100 k-points, light settings): 2.9 min (bands at 20 k-points) and 7.1 min (bands at 28 k-points) on 16 vCPUs.", "BoltzTraP2, band interpolation and Boltzmann transport, 3 runs (7 atoms, 6 bands): from 22 s (680 irreducible k-points) to 26 s (1,320 irreducible k-points) on 4 vCPUs (Intel Xeon), summing to 71 s.", "BoltzTraP2, band interpolation and search for valleys (7 atoms, 6 bands, 420 irreducible k-points): 6 s on 4 vCPUs (Intel Xeon).", "Together these used 4.3 vCPU-hours."]}}